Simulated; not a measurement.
{"formula": "LaPtGa", "space_group": "P6_3/mmc", "property": "orbital make-up of the electronic states", "method": {"name": "r²SCAN, with Löwdin's projections of the states", "program": "our DFT code", "known_error": "In our tests on 61 crystals, our DFT code and VASP agreed within 0.05 eV on a centre and 1 point on a share nine times in ten, but another choice of orbitals often changes a share by 10 to 60% of itself, and typically moves a centre by 0.1 eV, or by 0.3 for an early metal's d and 0.7 for a metal's p."}, "notes": ["Our DFT code projects the states on free atoms' orbitals, made orthogonal by Löwdin's method, and our own script averages over energy, so counts and shares are approximate.", "A shell's centre is the mean energy of the middle 80% of its filled states, over all its element's atoms, and its marks are the means around their 10% and 90% points. Its count includes its share of the bonds, so a formally empty shell has one too.", "Energies are from the Fermi level, and states are counted down to −12 eV, or −17 for La 5d, Ga 4s and Ga 4p. A shell may have gaps between its marks, so its centre is a mean and needn't be a level. Weight in a distant band can pull a mark far out, and the centre too.", "Densities of states are of both spins, and are converged to about 5%, except beside narrow peaks and in dips. Those at the Fermi level are averaged over about 0.1 eV, so beside a steep edge they take in its tail.", "The rest of the states lies in shells that aren't named, such as most elements' outer s, or in no orbital, as between the atoms. Most metals' empty p shells aren't projected on, so their neighbours' counts and shares take in part of that weight.", "The d shell of La is wide enough to take in part of the neighbours' states, so its weight in the filled states and at the Fermi level can be too high.", "The f shell of La is empty in the free atom, so its count is mixed in from other states, and its weight in the filled states and at the Fermi level depends much on the projection.", "These states are calculated without spin–orbit coupling, which would split Pt 5d."], "caution": "The crystal's structure or ground state is in some doubt; see the notes after the results.", "structure": {"cell": {"a": 4.452, "c": 7.955}, "sites": [["La", "2a", 0, 0, 0], ["Pt", "2c", "1/3", "2/3", 0.25], ["Ga", "2d", "1/3", "2/3", 0.75]], "relaxed_in": "r²SCAN", "starting_structure": "a calculated one from the Alexandria database"}, "values": {"filled_shells": {"La 5d": {"electrons_per_atom": 2.0, "centre_eV": -2.7, "lower_mark_eV": -6.5, "upper_mark_eV": -0.3}, "La 4f": {"electrons_per_atom": 0.2, "centre_eV": -1.99, "lower_mark_eV": -4.4, "upper_mark_eV": -0.2}, "Pt 5d": {"electrons_per_atom": 8.9, "centre_eV": -3.45, "lower_mark_eV": -4.5, "upper_mark_eV": -2.4}, "Ga 4s": {"electrons_per_atom": 1.2, "centre_eV": -6.54, "lower_mark_eV": -7.8, "upper_mark_eV": -1.9}, "Ga 4p": {"electrons_per_atom": 2.1, "centre_eV": -2.51, "lower_mark_eV": -4.6, "upper_mark_eV": -0.3}}, "states_at_the_fermi_level_per_eV_per_atom": 0.7, "mean_states_per_eV_per_atom_in_ranges_from_the_fermi_level": {"−1.5 to 0 eV": 0.51, "−0.3 to 0 eV": 0.62, "0 to 0.3 eV": 0.84, "0 to 1.5 eV": 0.74}, "shares_at_the_fermi_level_percent": {"La 5d": 38, "Ga 4p": 37, "Pt 5d": 11, "La 4f": 6, "Ga 4s": 1, "the rest": 7}, "states_at_the_fermi_level_per_eV_per_atom_of_its_element": {"La 5d": 0.79, "La 4f": 0.12, "Pt 5d": 0.23, "Ga 4s": 0.031, "Ga 4p": 0.78}}, "ground_state": {"method": "r²SCAN", "program": "our DFT code", "energy_above_hull_meV_per_atom": 27, "magnetic_order": "none"}, "notes_on_the_results": {"notes": ["Within 1.5 eV of the Fermi level the density of states, per eV and atom and averaged over about 0.1 eV, is highest (0.97) at +0.50 eV. Within 1.5 eV of the Fermi level it is lowest (0.18) at the lower end of that range.", "The remaining notes are on the crystal's structure and ground state.", "The crystal lies 27 meV per atom above another structure of this formula, one from the Materials Project in space group Pnma."]}, "run_times": {"this_property": ["Our DFT code, r²SCAN single point with density of states (6 atoms, 405 k-points, 2,601-point k-mesh for the density of states): 48 s on 4 vCPUs (Intel Xeon)."]}}